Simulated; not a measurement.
{"formula": "Bi3AlSb2O11", "space_group": "Pc", "property": "orbital make-up of the electronic states", "method": {"name": "r²SCAN, with Löwdin's projections of the states", "program": "our DFT code", "known_error": "In our tests on 61 crystals, our DFT code and VASP agreed within 0.05 eV on a centre and 1 point on a share nine times in ten, but another choice of orbitals often changes a share by 10 to 60% of itself, and typically moves a centre by 0.1 eV, or by 0.3 for an early metal's d and 0.7 for a metal's p."}, "notes": ["Our DFT code projects the states on free atoms' orbitals, made orthogonal by Löwdin's method, and our own script averages over energy, so counts and shares are approximate.", "A shell's centre is the mean energy of the middle 80% of its filled states, over all its element's atoms, and its marks are the means around their 10% and 90% points. Its count includes its share of the bonds, so a formally empty shell has one too.", "What a shell has below the lowest energy that is counted, as in the 2s bands of N, O and F, is left out, so its count can be short.", "Energies are from the valence-band top, and states are counted down to −12 eV, or −17 for Bi 6s and Sb 5s. A shell may have gaps between its marks, so its centre is a mean and needn't be a level. Weight in a distant band can pull a mark far out, and the centre too.", "The shares of the highest filled and the lowest empty state are means over any states that are degenerate with them. Those within 0.3 eV can differ, since a flatter band nearby can outweigh that state.", "The rest of the states lies in shells that aren't named, such as most elements' outer s, or in no orbital, as between the atoms.", "These states are calculated without spin–orbit coupling, which would split Bi 6p and Sb 5p.", "The remaining notes are on the crystal's structure and ground state.", "With spin–orbit coupling a gap in r²SCAN is usually too narrow, so it needn't be nearer the real one than the gap without."], "caution": "The crystal's structure or ground state is in some doubt; see the notes after the results.", "values": {"filled_shells": {"Bi 6s": {"electrons_per_atom": 1.8, "centre_eV": -8.11, "lower_mark_eV": -9.9, "upper_mark_eV": -0.9}, "Bi 6p": {"electrons_per_atom": 1.3, "centre_eV": -3.57, "lower_mark_eV": -5.4, "upper_mark_eV": -1.4}, "Al 3p": {"electrons_per_atom": 0.7, "centre_eV": -3.92, "lower_mark_eV": -6.8, "upper_mark_eV": -2.1}, "Sb 5s": {"electrons_per_atom": 0.7, "centre_eV": -8.41, "lower_mark_eV": -9.6, "upper_mark_eV": -5.8}, "Sb 5p": {"electrons_per_atom": 1.1, "centre_eV": -5.01, "lower_mark_eV": -6.7, "upper_mark_eV": -2.9}, "O 2p": {"electrons_per_atom": 5.0, "centre_eV": -2.69, "lower_mark_eV": -6.2, "upper_mark_eV": -0.8}}, "shares_within_0.3_eV_of_the_valence_band_top_percent": {"O 2p": 81, "Bi 6s": 15, "Bi 6p": 2, "the rest": 2}, "shares_within_0.3_eV_of_the_conduction_band_bottom_percent": {"O 2p": 28, "Sb 5s": 27, "Bi 6p": 24, "Sb 5p": 3, "Bi 6s": 2, "Al 3p": 1, "the rest": 16}, "shares_of_the_highest_filled_state_percent": {"O 2p": 84, "Bi 6s": 12, "Bi 6p": 2, "the rest": 2}, "shares_of_the_lowest_empty_state_percent": {"Bi 6p": 27, "O 2p": 26, "Sb 5s": 24, "Sb 5p": 3, "Bi 6s": 2, "Al 3p": 1, "the rest": 16}}, "structure": {"cell": {"a": 9.433, "b": 9.49, "c": 13.389, "beta": 134.95}, "sites": [["Bi", "2a", 0, -0.0121, 0], ["Bi", "2a", 0.029, 0.3617, 0.1106], ["Bi", "2a", 0.2232, 0.0876, 0.3558], ["Bi", "2a", 0.4763, 0.486, 0.9782], ["Bi", "2a", 0.6971, 0.1396, 0.1065], ["Bi", "2a", 0.9997, 0.397, 0.3561], ["Al", "2a", 0.1549, 0.2556, 0.7386], ["Al", "2a", 0.3287, 0.2491, 0.07], ["Sb", "2a", 0.4868, 0.409, 0.7302], ["Sb", "2a", 0.4869, 0.0914, 0.7299], ["Sb", "2a", 0.6446, 0.2518, 0.3855], ["Sb", "2a", 0.8476, 0.2464, 0.7378], ["O", "2a", 0.0489, 0.2463, 0.9474], ["O", "2a", 0.2008, 0.348, 0.3356], ["O", "2a", 0.2722, 0.0981, 0.7267], ["O", "2a", 0.2848, 0.4082, 0.7385], ["O", "2a", 0.3237, 0.0414, 0.0714], ["O", "2a", 0.3369, 0.4588, 0.0711], ["O", "2a", 0.3506, 0.2505, 0.5922], ["O", "2a", 0.3475, 0.2574, 0.2227], ["O", "2a", 0.3626, 0.2587, 0.9457], ["O", "2a", 0.6277, 0.2493, 0.5246], ["O", "2a", 0.6171, 0.244, 0.2223], ["O", "2a", 0.6298, 0.2495, 0.8686], ["O", "2a", 0.6492, 0.0394, 0.3903], ["O", "2a", 0.6544, 0.4616, 0.3918], ["O", "2a", 0.6992, 0.407, 0.7284], ["O", "2a", 0.704, 0.0875, 0.7334], ["O", "2a", 0.7866, 0.3557, 0.1289], ["O", "2a", 0.9395, 0.2414, 0.5275], ["O", "2a", 0.9887, 0.1412, 0.1309], ["O", "2a", 0.984, 0.1525, 0.3352], ["O", "2a", 1.0029, 0.3877, 0.7416], ["O", "2a", 1.0153, 0.1124, 0.7441]], "relaxed_in": "r²SCAN", "starting_structure": "a calculated one from the Materials Project"}, "ground_state": {"method": "r²SCAN", "program": "our DFT code", "energy_above_hull_meV_per_atom": 5, "magnetic_order": "none"}, "notes_on_the_results": {"notes": ["The remaining notes are on the crystal's structure and ground state.", "The ground state's band edges weren't searched for again with spin–orbit coupling, so its gap with that may be too wide.", "Without spin–orbit coupling, a wide gap in r²SCAN of an oxide of Bi is typically within about 10% of the measured edge of absorption."]}, "run_times": {"this_property": ["Our DFT code, r²SCAN single point with density of states (68 atoms, 3×3×3 k-mesh, 6×6×6 k-mesh for the density of states): 18 min on 16 vCPUs (Intel Xeon)."]}}